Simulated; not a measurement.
{"formula": "LiCe2GaS5", "space_group": "Cmc2_1", "property": "refractive index and optical absorption", "method": {"name": "r²SCAN by independent particles, moved to HSE06's gap, without excitons, local fields, phonons or spin–orbit coupling", "program": "dft", "known_error": "We have no test on magnets, and in our tests on 54 other crystals with direct gaps over 1.2 eV, it missed the refractive index measured below the gap by 3% on average."}, "notes": ["Spin–orbit coupling, which is left out, splits a partly filled f shell, and may change the gap and this spectrum markedly.", "The onsets share the error of HSE06's gap. We have no test on such magnets, and in our tests on 44 magnetic insulators of 3d metals HSE06 missed the measured gap by 0.7 eV on average.", "Coordinates of k are in the reciprocal axes of the conventional cell.", "The remaining notes are on the crystal's structure and ground state.", "r²SCAN leaves the 4f electron of trivalent Ce at the Fermi level, which can make an insulator a metal. A partly filled 4f shell has several states in r²SCAN, and a calculation can end in one that is up to 0.1 eV per atom above the lowest.", "Beside the open 4f shell of trivalent Ce, Eu or Yb, the gap in r²SCAN usually opens at the 4f levels, and was 4 to 8 times too narrow in our tests on five oxides.", "r²SCAN can choose the wrong magnetic order, or give one to a crystal that really has none."], "caution": "Some of these results are doubtful; see the notes after them.", "structure": {"cell": {"a": 3.887, "b": 17.012, "c": 11.473}, "sites": [["Li", "4a", 0, 0.214, 0], ["Ce", "4a", 0, 0.1228, 0.3353], ["Ce", "4a", 0, 0.1346, 0.713], ["Ga", "4a", 0, 0.4349, 0.5677], ["S", "4a", 0, 0.0437, 0.962], ["S", "4a", 0, 0.2923, 0.351], ["S", "4a", 0, 0.316, 0.6597], ["S", "4a", 0, 0.3568, 0.0175], ["S", "4a", 0, 0.4986, 0.2394]], "relaxed_in": "r²SCAN", "starting_structure": "a calculated one from the Alexandria database"}, "values": {"refractive_index_at_long_wavelengths": 2.4, "electronic_permittivity": 5.77, "refractive_index_at_589_nm": 2.55, "refractive_index_at_589_nm_by_polarisation": {"along a": 2.64, "along b": 2.46, "along c": 2.54}, "birefringence_at_long_wavelengths": 0.093, "birefringence_at_589_nm": 0.194, "abbe_number": null, "onset_of_direct_absorption_at_1_per_μm_eV": 2.29, "onset_above_band_gap_eV": 0.25, "onset_of_direct_absorption_at_10_per_μm_eV": 4.27, "direct_absorption_at_589_nm_per_μm": 0, "efficiency_of_an_ideal_solar_cell_0.5_μm_thick_by_direct_absorption_percent": 13.7}, "ground_state": {"method": "r²SCAN", "program": "dft", "energy_above_hull_meV_per_atom": 32, "magnetic_order": "ferromagnetic", "kind_of_order_is_decided_in_this_method": false}, "notes_on_the_results": {"notes": ["Every transition is moved up by 1.87 eV, which makes the least direct gap 2.29 eV, as in HSE06. The band gap in HSE06 is 2.04 eV, and without phonons nothing is absorbed between the two.", "The transition across r²SCAN's least direct gap, at the zone-boundary point k = (0, 1, 0), is weak: its Kane energy 2|p|²/m is 0.08 eV, as a mean over polarisations (0.18 along a, 0.01 along b and 0.05 along c). That is summed over the 2 transitions within about 0.03 eV of the lowest. The first transition at that point whose mean Kane energy is 1 eV or more lies 2.29 eV higher.", "Some polarisation reaches 1 per μm at 2.29 eV, and at 2.65 eV all of them do, a spread of 0.36 eV. By axis, it is first reached at 2.29 eV along a, 2.57 eV along b and 2.31 eV along c.", "Up to 9 eV, the mean ε₂, smoothed by 0.1 eV, has peaks of 0.82 at 2.6 eV and 9.7 at 7.9 eV.", "The mean index rises by 0.0465 from 656 to 486 nm, for an Abbe number of 33.3, which doesn't count, since the crystal absorbs at or near those wavelengths.", "Sunlight (AM1.5G) offers 13.7 mA/cm² above the band gap of 2.04 eV, of which a film 500 nm thick on a mirror, with no reflection at its front, absorbs 8.6 by direct transitions. With only the radiative loss of a perfect absorber with that gap, a film's efficiency would be 13.7%. That is as uncertain as the absorption near the edge.", "The shift exceeds the gap that it corrects, so the strength of the absorption near the edge is uncertain. Where that absorption is strong, the index is uncertain too, even at long wavelengths. In a magnet one shift for all transitions is crude, and those within an ion's own shell, which colour many such crystals, are missing. Its magnetic order, with its orbitals, has less symmetry than the given structure, and so adds to any difference between polarisations. Domains, or warmth, would average that part out. r²SCAN misplaces the f levels of Ce, so the transitions from or to them are unreliable.", "The order of its spins splits polarisations that the given structure makes alike, so the spread of the onsets is unsure, and the birefringence may owe something to that order.", "The remaining notes are on the crystal's structure and ground state.", "The magnetic order is undecided, since the lowest states are too close to rank with confidence."]}, "run_times": {"this_property": ["HSE06 single point with band energies, with its SCF unconverged, 2 runs (18 atoms, 20 k-points, bands at 8 k-points, spin-polarised): 2.6 to 2.8 min each on 16 vCPUs (Intel Xeon).", "PBEsol+U single point, with its SCF unconverged (18 atoms, 8 k-points, spin-polarised): 11 min on 4 vCPUs (Intel Xeon).", "PBEsol+U single point, 2 runs (18 atoms, 8 k-points, spin-polarised): 50 s to 2.5 min each on 4 vCPUs (Intel Xeon).", "PBEsol+U search for the lowest filling of the orbitals (18 atoms, 8 k-points, spin-polarised, light settings): 2.8 min on 4 vCPUs (Intel Xeon).", "HSE06 single point with band energies (18 atoms, 20 k-points, bands at 8 k-points, spin-polarised): 13 min on 16 vCPUs (AMD EPYC).", "r²SCAN single point with independent-particle optics, with its SCF unconverged, 2 runs (18 atoms, 120 k-points, 120 empty bands, spin-polarised): 14 to 25 min each on 16 vCPUs (Intel Xeon).", "r²SCAN single point with independent-particle optics (18 atoms, 120 k-points, 120 empty bands, k·p interpolation between the k-points, spin-polarised): 11 min on 32 vCPUs (AMD EPYC).", "r²SCAN single point with independent-particle optics (18 atoms, 120 k-points, 1 k-point for the optics, 71 empty bands, spin-polarised): 20 min on 16 vCPUs (Intel Xeon).", "Together these used 28 vCPU-hours."]}}